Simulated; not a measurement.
{"formula": "YIrSb", "space_group": "Pnma", "property": "Mössbauer parameters", "of": {"nucleus": "193Ir"}, "method": {"name": "r²SCAN", "program": "dft", "known_error": "These runs use's own PAW data, which differ from the ground state's."}, "notes": ["Spin–orbit coupling is left out, which can move the gradients at and beside Ir and Sb. In our tests it moved some heavy elements' by next to nothing, and Bi's in Bi₂Se₃ by over half."], "structure": {"cell": {"a": 7.18, "b": 4.496, "c": 7.886}, "sites": [["Y", "4c", 0.011, 0.25, 0.1942], ["Ir", "4c", 0.2936, 0.25, 0.9124], ["Sb", "4c", 0.1795, 0.25, 0.5894]], "relaxed_in": "r²SCAN", "starting_structure": "a calculated one, made by putting other elements into a structure from the Materials Project or the Crystallography Open Database and relaxing it with the learned potential PET-OMat"}, "values": {"sites": {"Ir": {"isomer_shift_mm_per_s": -0.04, "quadrupole_splitting_mm_per_s": 1.63, "Vzz_1e21_V_per_m2": 10.4, "asymmetry": 0.31, "Vzz_axis": "at 79° to its shortest bond (to Sb)"}}}, "ground_state": {"method": "r²SCAN", "program": "dft", "energy_above_hull_meV_per_atom": 0, "magnetic_order": "none"}, "notes_on_the_results": {"notes": ["The parameters are for atoms at rest. Velocities are for the γ ray of 73 keV. The splitting has the sign of eQVzz, for the ground level's tabulated quadrupole moment Q of +751 mb (Stone, IAEA, INDC(NDS)-0833, 2021).", "By Löwdin's projections in the DFT code, Ir's d orbitals hold 8.25 electrons, and dxy + dx²−y² − (dxz + dyz)/2 − dz² is −0.02, with z along the axis of Vzz. These counts move charge from anions to cations, so they compare only between sites with like neighbours, and to about 0.03 electron. A positive imbalance makes Vzz more positive, but uneven p orbitals, which aren't counted, often outweigh it.", "The isomer shift is against Ir metal, from the density at the nucleus by a straight line that is fitted to the measured shifts of 7 sites. So few sites make the known error itself unsure, and five of them are complex ions, which we calculated in salts of our own choice."]}, "run_times": {"this_property": ["r²SCAN single point with electric field gradients (12 atoms, 756 k-points): 2.5 min on 4 vCPUs (Intel Xeon).", "r²SCAN single point with electric field gradients on a coarser k-mesh as a check (12 atoms, 360 k-points): 46 s on 4 vCPUs (Intel Xeon).", "r²SCAN single point (12 atoms, 360 k-points): 15 s on 16 vCPUs (AMD EPYC).", "Together these used 17 vCPU-minutes."]}}